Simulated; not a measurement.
{"material": "Pm-3m Ni₃Si(110) on P-3m1 Zr₅Te₆(11-20)", "family": "joints between two conductors", "design": {"substrate": "Zr5Te6", "film": "Ni3Si", "fit": 1}, "method": "One abrupt interface between two stoichiometric slabs in vacuum, at 0 K, with the film strained to the substrate. Indices are on the axes of each space group's standard setting. Each crystal was relaxed beforehand in r²SCAN+rVV10 in VASP. The learned potential PET-MAD ranked its faces and endings, and with D3 chose the arrangement, and but for magnetic metals and some other magnets set the film's thinning and inner displacements and each slab's far face, which DFT holds as they are. r²SCAN+rVV10 in our DFT code (PAW, 480 eV, dipole correction) relaxed up to 6 Å on each side of the interface, and the same atoms of each slab alone, for up to three pairs of endings. The values are those of the pair with the highest work of separation less the cost of its two cuts, which is the potential's less what the bare slabs gain in DFT.", "check_against_measurements": {"summary": "The works were compared with published values for 30 pairs. The 6 pairs of solid elements, whose values rest on estimated surface energies, were 0.27 J/m² off (root mean square), but the 24 of a metal on a carbide, nitride or boride, mostly measured as liquid drops and then raised by 28% (the median by which the solid metals' calculated surface energies exceed their liquids' measured surface tensions), were 1.3 J/m² too high on average, and their differences hardly beat predicting none (1.15 against 1.26 J/m²). The work functions of 41 faces, nearly all of elements, were 0.31 eV off, and 0.11 eV too low on average. Works between other compounds, and the distance, are unchecked. About a fifth of the library was added after this comparison: most of its magnets, ordered alloys and semimetals, every crystal of over 24 atoms, and those with Pr, Nd or a noble gas.", "properties": {"work of separation": {"bar": "missed, with an error in a change of 1.18 J/m², against a bar of 0.45 and 1.44 for predicting no change", "least_change_taken_as_resolved": "1.45 J/m²"}, "contact potential": {"bar": "missed, with an error in a change of 0.41 eV, against a bar of 0.30 and 0.82 for predicting no change", "least_change_taken_as_resolved": "0.45 eV"}}}, "warnings": ["Only those faces of Zr₅Te₆ that have small cells were tried, so it may have one of lower energy.", "Nothing tests how far the two crystals would react in time, or whether this interface could be grown. Other faces, endings or oxygen contents can give very different values."], "substrate": {"formula": "Zr5Te6", "space_group": "P-3m1", "lattice_lengths_A": [11.77, 11.77, 7.124], "face": "(11-20)", "cells_in_the_ending": 1, "outer_planes_before_relaxing": "Zr₃Te₄, Zr₂Te₂ at 0.4 Å, Zr at 0.8 Å, Zr₃ at 2.1 Å", "on_the_relaxed_bare_face": "each element's outermost atom lies at a depth of 0.0 Å for Te and 0.6 Å for Zr", "bare_work_function_eV": 3.7}, "film": {"formula": "Ni3Si", "space_group": "Pm-3m", "lattice_lengths_A": [3.458, 3.458, 3.458], "face": "(110)", "cells_in_the_ending": 1, "outer_planes_before_relaxing": "Ni₂, NiSi at 1.2 Å, Ni₂ at 2.4 Å", "on_the_relaxed_bare_face": "each element's outermost atom lies at a depth of 0.0 Å for Ni and 1.0 Å for Si", "note": "The lattice lengths are the unstrained crystal's, and the bare levels the strained film's.", "bare_work_function_eV": 4.14}, "fit": "8 cells of Ni₃Si(110) on 1 of Zr₅Te₆(11-20), with [001] along [0001], in 145.2 Å² and 226 atoms; the film is strained by +4.2% and +3.0% in the plane and −1.8% along its normal", "values": {"work_of_separation_J_per_m2": 3.27, "shortest_distance_across_A": 2.38, "contact_potential_eV": 0.45}, "standard_errors": {}, "definitions": {"work_of_separation_J_per_m2": "The energy to part the interface into two relaxed slabs, with the film still strained.", "shortest_distance_across_A": "The shortest distance between an atom of the substrate and one of the film.", "contact_potential_eV": "The film's work function less the substrate's, on the bare faces that join."}, "search": ["the learned potential PET-MAD, with D3's dispersion, relaxed 48 placings of 6 pairs of endings, and has a work of separation of 3.26 J/m² for this one", "Zr₅Te₆ ends, before relaxing and in one cell of its face, in Zr₃Te₄, Zr₂Te₂ at 0.4 Å, Zr at 0.8 Å, Zr₃ at 2.1 Å", "Ni₃Si ends, before relaxing and in one cell of its face, in Ni₂, NiSi at 1.2 Å, Ni₂ at 2.4 Å"], "other_endings": ["in the same DFT with Ni₃Si ending in Ni, NiSi at 1.2 Å, Ni₂ at 2.4 Å (the cut goes through a plane of Ni₂, and leaves it partly filled, with Ni), which ranks 0.46 J/m² behind: contact potential +0.38 eV and work of separation 2.99 J/m², with a bare work function of 4.08 eV for Ni₃Si and Ni–Te nearest across (its joined cell's furthest atom, of Ni, moved 2.56 Å; less sure, for a rearranged joined cell and a rearranged bare slab)", "in the same DFT with Ni₃Si ending in NiSi, Ni₂ at 1.2 Å, NiSi at 2.4 Å, which ranks 1.00 J/m² behind: contact potential +1.10 eV and work of separation 2.27 J/m², with a bare work function of 4.79 eV for Ni₃Si and Ni–Te nearest across (its joined cell's furthest atom, of Zr, moved 0.85 Å)"], "bonding": "shortest distance across 2.38 Å (Ni–Te, the film's atom first); contacts within 1.17 times their covalent radii and 0.7 Å of both atoms' shortest: Ni–Te 8.3 per nm² at 2.38–2.63 Å, Ni–Zr 18.6 per nm² at 2.48–3.18 Å, Si–Zr 2.8 per nm² at 2.83–2.89 Å", "structure": {"cell_A": [[7.124, 0.0, 0.0], [0.0, 20.387, 0.0], [0.0, 0.0, 35.84]], "symbols": "Zr Zr Zr Te Te Te Te Te Te Zr Zr Zr Te Te Te Te Te Te Zr Zr Zr Zr Zr Zr Te Te Te Te Te Te Zr Zr Zr Zr Zr Zr Te Te Te Te Te Te Zr Zr Zr Te Te Te Te Te Te Zr Zr Zr Zr Zr Zr Te Te Te Te Te Te Zr Zr Zr Ni Si Ni Ni Ni Si Ni Ni Ni Si Ni Ni Ni Si Ni Ni Ni Si Ni Ni Ni Si Ni Ni Ni Si Ni Ni Ni Si Ni Ni Ni Si Ni Ni Ni Si Ni Ni Ni Si Ni Ni Ni Si Ni Ni Ni Si Ni Ni Ni Si Ni Ni Ni Si Ni Ni Ni Si Ni Ni Ni Si Ni Ni Ni Si Ni Ni Ni Si Ni Ni Ni Si Ni Ni Ni Si Ni Ni Ni Si Ni Ni Ni Si Ni Ni Ni Si Ni Ni Ni Si Ni Ni Ni Si Ni Ni Ni Si Ni Ni Ni Si Ni Ni Ni Si Ni Ni Ni Si Ni Ni Ni Si Ni Ni Ni Si Ni Ni Ni Si Ni Ni Ni Si Ni Ni Ni Si Ni Ni Ni Si Ni Ni Ni Si Ni Ni Ni Si Ni Ni Ni Si Ni Ni Ni Si Ni Ni", "substrate_atoms": 66, "positions_from_the_learned_potential_A": [[0.0, 20.39, 7.3], [3.7, 6.74, 7.31], [3.43, 13.66, 7.31], [5.43, 2.26, 6.62], [1.71, 18.13, 6.61], [1.96, 4.54, 6.65], [5.17, 15.84, 6.65], [5.43, 8.99, 6.68], [1.71, 11.4, 6.68], [3.56, 10.17, 8.48], [7.03, 17.3, 8.6], [0.11, 3.09, 8.61], [4.96, 19.29, 8.7], [2.18, 1.1, 8.7], [5.82, 5.69, 8.74], [1.31, 14.7, 8.74], [5.46, 12.48, 8.72], [1.66, 7.9, 8.72], [3.47, 16.67, 8.82], [3.66, 3.72, 8.83], [0.0, 10.19, 8.97], [0.01, 0.01, 10.35], [3.49, 13.81, 10.49], [3.64, 6.59, 10.48], [1.74, 18.09, 10.77], [5.4, 2.31, 10.77], [1.62, 4.53, 10.79], [5.51, 15.87, 10.79], [1.99, 11.25, 10.79], [5.14, 9.14, 10.79], [7.11, 13.26, 10.99], [0.01, 7.13, 10.99], [3.57, 0.01, 11.11], [0.02, 10.18, 12.64], [3.61, 17.05, 12.73], [3.51, 3.26, 12.74], [5.04, 12.28, 12.65], [2.12, 8.09, 12.66], [1.64, 14.92, 12.6], [5.36, 5.58, 12.72], [5.68, 19.17, 12.69], [1.46, 1.17, 12.76], [3.58, 20.27, 14.32], [0.08, 7.12, 14.39], [7.08, 13.37, 14.34], [5.34, 9.28, 14.86], [1.91, 11.27, 14.61], [5.55, 15.95, 14.6], [1.72, 4.51, 14.85], [5.29, 2.27, 14.91], [1.79, 17.96, 14.86], [3.59, 6.72, 14.77], [3.52, 13.88, 14.46], [7.06, 20.3, 15.11], [0.01, 10.69, 16.93], [3.58, 3.78, 17.13], [3.61, 16.3, 16.88], [1.79, 8.15, 16.6], [5.27, 13.12, 16.62], [1.63, 14.07, 16.63], [5.67, 5.93, 16.58], [2.1, 0.98, 16.58], [5.06, 18.96, 16.63], [0.01, 3.08, 17.16], [0.14, 16.87, 17.1], [3.65, 10.57, 17.04], [3.6, 3.41, 29.23], [3.6, 0.86, 29.18], [5.38, 20.0, 28.25], [5.39, 2.1, 28.25], [3.6, 0.86, 26.91], [3.61, 3.4, 26.96], [5.39, 2.14, 25.8], [5.39, 19.96, 25.8], [3.6, 3.4, 24.59], [3.6, 0.85, 24.59], [5.41, 19.96, 23.41], [5.36, 2.12, 23.41], [3.61, 0.76, 22.2], [3.61, 3.42, 22.23], [5.28, 2.14, 21.02], [5.51, 19.98, 21.04], [3.61, 3.64, 19.85], [3.62, 0.77, 19.8], [5.49, 20.16, 18.71], [5.2, 2.21, 18.65], [3.6, 18.7, 29.23], [3.6, 16.15, 29.18], [5.38, 14.91, 28.25], [5.39, 17.39, 28.25], [3.6, 16.15, 26.91], [3.61, 18.69, 26.96], [5.39, 17.43, 25.8], [5.39, 14.86, 25.8], [3.6, 18.69, 24.59], [3.6, 16.14, 24.59], [5.39, 14.85, 23.39], [5.38, 17.41, 23.42], [3.6, 16.12, 22.21], [3.6, 18.69, 22.22], [5.34, 17.44, 21.04], [5.38, 14.89, 20.97], [3.63, 18.85, 19.91], [3.63, 16.06, 19.79], [5.41, 14.91, 18.53], [5.23, 17.41, 18.67], [3.6, 13.6, 29.23], [3.6, 11.05, 29.18], [5.38, 9.81, 28.25], [5.39, 12.29, 28.25], [3.6, 11.05, 26.91], [3.61, 13.6, 26.96], [5.39, 12.33, 25.8], [5.39, 9.76, 25.8], [3.6, 13.6, 24.59], [3.6, 11.05, 24.59], [5.39, 9.76, 23.39], [5.38, 12.3, 23.44], [3.6, 11.03, 22.21], [3.59, 13.6, 22.19], [5.36, 12.37, 21.08], [5.4, 9.83, 20.98], [3.59, 13.62, 19.83], [3.53, 11.05, 19.82], [5.46, 9.67, 18.61], [5.36, 12.1, 18.79], [3.6, 8.51, 29.23], [3.6, 5.96, 29.18], [5.38, 4.71, 28.25], [5.39, 7.2, 28.25], [3.6, 5.95, 26.91], [3.61, 8.5, 26.96], [5.39, 7.23, 25.8], [5.39, 4.67, 25.8], [3.6, 8.5, 24.59], [3.6, 5.95, 24.59], [5.4, 4.68, 23.42], [5.36, 7.22, 23.42], [3.61, 5.89, 22.19], [3.61, 8.52, 22.2], [5.34, 7.26, 21.04], [5.5, 4.69, 21.03], [3.6, 8.55, 19.83], [3.64, 5.99, 19.78], [5.57, 4.66, 18.69], [5.35, 7.19, 18.68], [0.04, 3.41, 29.23], [0.04, 0.86, 29.18], [1.82, 20.0, 28.25], [1.82, 2.1, 28.25], [0.04, 0.86, 26.91], [0.04, 3.4, 26.96], [1.82, 2.14, 25.8], [1.82, 19.96, 25.8], [0.04, 3.4, 24.59], [0.04, 0.85, 24.59], [1.8, 19.97, 23.4], [1.85, 2.12, 23.42], [0.05, 0.95, 22.2], [0.05, 3.4, 22.23], [1.94, 2.15, 21.04], [1.72, 19.95, 21.01], [0.05, 3.22, 19.85], [0.08, 0.88, 19.79], [1.74, 20.04, 18.65], [2.03, 2.2, 18.7], [0.04, 18.7, 29.23], [0.04, 16.15, 29.18], [1.82, 14.91, 28.25], [1.82, 17.39, 28.25], [0.04, 16.15, 26.91], [0.04, 18.69, 26.96], [1.82, 17.43, 25.8], [1.82, 14.86, 25.8], [0.04, 18.69, 24.59], [0.04, 16.14, 24.59], [1.81, 14.88, 23.43], [1.82, 17.43, 23.39], [0.04, 16.16, 22.2], [0.05, 18.67, 22.18], [1.88, 17.38, 20.98], [1.81, 14.83, 21.08], [0.05, 18.56, 19.76], [7.05, 16.15, 19.83], [1.72, 15.13, 18.78], [2.06, 17.56, 18.61], [0.04, 13.6, 29.23], [0.04, 11.05, 29.18], [1.82, 9.81, 28.25], [1.82, 12.29, 28.25], [0.04, 11.05, 26.91], [0.04, 13.6, 26.96], [1.82, 12.33, 25.8], [1.82, 9.76, 25.8], [0.04, 13.6, 24.59], [0.04, 11.05, 24.59], [1.81, 9.78, 23.41], [1.83, 12.34, 23.39], [0.04, 11.07, 22.2], [0.04, 13.59, 22.2], [1.83, 12.3, 20.97], [1.8, 9.77, 21.03], [0.03, 13.57, 19.86], [0.08, 11.07, 19.8], [1.76, 9.76, 18.65], [1.8, 12.26, 18.53], [0.04, 8.51, 29.23], [0.04, 5.96, 29.18], [1.82, 4.71, 28.25], [1.82, 7.2, 28.25], [0.04, 5.95, 26.91], [0.04, 8.5, 26.96], [1.82, 7.23, 25.8], [1.82, 4.67, 25.8], [0.04, 8.5, 24.59], [0.04, 5.95, 24.59], [1.81, 4.68, 23.41], [1.85, 7.22, 23.43], [0.04, 6.02, 22.24], [0.04, 8.51, 22.21], [1.87, 7.24, 21.07], [1.72, 4.7, 21.02], [0.05, 8.46, 19.88], [0.03, 6.07, 19.84], [1.64, 4.64, 18.66], [1.86, 7.06, 18.76]], "relaxed_positions_A": [[0.0, 20.39, 7.3], [3.7, 6.74, 7.31], [3.43, 13.66, 7.31], [5.43, 2.26, 6.62], [1.71, 18.13, 6.61], [1.96, 4.54, 6.65], [5.17, 15.84, 6.65], [5.43, 8.99, 6.68], [1.71, 11.4, 6.68], [3.56, 10.17, 8.48], [7.03, 17.3, 8.6], [0.11, 3.09, 8.61], [4.96, 19.29, 8.7], [2.18, 1.1, 8.7], [5.82, 5.69, 8.74], [1.31, 14.7, 8.74], [5.46, 12.48, 8.72], [1.66, 7.9, 8.72], [3.47, 16.67, 8.82], [3.66, 3.72, 8.83], [0.0, 10.19, 8.97], [0.01, 0.01, 10.35], [3.49, 13.81, 10.49], [3.64, 6.59, 10.48], [1.74, 18.09, 10.77], [5.4, 2.31, 10.77], [1.62, 4.53, 10.79], [5.51, 15.87, 10.79], [1.99, 11.25, 10.79], [5.14, 9.14, 10.79], [7.11, 13.26, 10.99], [0.01, 7.13, 10.99], [3.57, 0.01, 11.11], [0.02, 10.17, 12.57], [3.6, 17.06, 12.68], [3.54, 3.26, 12.75], [5.03, 12.26, 12.64], [2.13, 8.07, 12.66], [1.65, 14.91, 12.61], [5.34, 5.64, 12.75], [5.68, 19.18, 12.7], [1.47, 1.18, 12.78], [3.59, 20.32, 14.32], [0.07, 7.13, 14.42], [7.09, 13.37, 14.34], [5.36, 9.3, 14.84], [1.85, 11.24, 14.63], [5.49, 15.93, 14.6], [1.77, 4.53, 14.84], [5.32, 2.27, 14.9], [1.82, 17.97, 14.85], [3.62, 6.78, 14.86], [3.48, 13.82, 14.48], [7.05, 20.29, 15.12], [0.0, 10.61, 17.0], [3.57, 3.8, 17.21], [3.66, 16.32, 16.97], [1.76, 8.15, 16.62], [5.28, 13.12, 16.64], [1.65, 14.06, 16.65], [5.68, 5.86, 16.6], [2.07, 1.0, 16.6], [5.09, 18.96, 16.64], [0.01, 3.09, 17.23], [0.17, 16.85, 17.14], [3.66, 10.55, 17.07], [3.61, 3.42, 29.27], [3.61, 0.87, 29.22], [5.39, 20.01, 28.29], [5.39, 2.11, 28.29], [3.61, 0.86, 26.95], [3.61, 3.41, 27.0], [5.39, 2.14, 25.84], [5.39, 19.96, 25.84], [3.61, 3.41, 24.63], [3.61, 0.86, 24.63], [5.44, 19.97, 23.44], [5.36, 2.13, 23.44], [3.61, 0.74, 22.26], [3.61, 3.43, 22.28], [5.22, 2.15, 21.05], [5.5, 20.0, 21.07], [3.61, 3.7, 19.87], [3.61, 0.72, 19.87], [5.49, 20.11, 18.74], [5.18, 2.18, 18.69], [3.61, 18.71, 29.27], [3.61, 16.16, 29.22], [5.39, 14.91, 28.29], [5.39, 17.4, 28.29], [3.61, 16.15, 26.95], [3.61, 18.7, 27.0], [5.39, 17.44, 25.84], [5.39, 14.87, 25.84], [3.61, 18.7, 24.63], [3.61, 16.15, 24.63], [5.4, 14.85, 23.42], [5.38, 17.41, 23.46], [3.61, 16.12, 22.25], [3.6, 18.69, 22.25], [5.34, 17.46, 21.07], [5.39, 14.9, 21.01], [3.63, 18.81, 19.91], [3.64, 16.04, 19.84], [5.42, 14.89, 18.57], [5.29, 17.4, 18.7], [3.61, 13.61, 29.27], [3.61, 11.06, 29.22], [5.39, 9.82, 28.29], [5.39, 12.3, 28.29], [3.61, 11.06, 26.95], [3.61, 13.6, 27.0], [5.39, 12.34, 25.84], [5.39, 9.77, 25.84], [3.61, 13.6, 24.63], [3.61, 11.05, 24.63], [5.4, 9.76, 23.43], [5.38, 12.3, 23.48], [3.6, 11.03, 22.24], [3.6, 13.6, 22.24], [5.36, 12.38, 21.12], [5.41, 9.84, 21.02], [3.59, 13.62, 19.88], [3.54, 11.07, 19.85], [5.42, 9.69, 18.65], [5.35, 12.14, 18.81], [3.61, 8.51, 29.27], [3.61, 5.96, 29.22], [5.39, 4.72, 28.29], [5.39, 7.21, 28.29], [3.61, 5.96, 26.95], [3.61, 8.51, 27.0], [5.39, 7.24, 25.84], [5.39, 4.67, 25.84], [3.61, 8.51, 24.63], [3.61, 5.96, 24.63], [5.4, 4.68, 23.45], [5.34, 7.22, 23.45], [3.61, 5.85, 22.19], [3.61, 8.54, 22.24], [5.34, 7.26, 21.07], [5.54, 4.69, 21.07], [3.61, 8.56, 19.88], [3.65, 6.03, 19.82], [5.6, 4.67, 18.74], [5.34, 7.2, 18.7], [0.05, 3.42, 29.27], [0.05, 0.87, 29.22], [1.83, 20.01, 28.29], [1.83, 2.11, 28.29], [0.05, 0.86, 26.95], [0.05, 3.41, 27.0], [1.83, 2.14, 25.84], [1.83, 19.96, 25.84], [0.05, 3.41, 24.63], [0.05, 0.86, 24.63], [1.78, 19.98, 23.44], [1.85, 2.13, 23.45], [0.05, 1.0, 22.2], [0.05, 3.41, 22.28], [1.99, 2.14, 21.07], [1.73, 19.96, 21.05], [0.04, 3.14, 19.88], [0.09, 0.82, 19.81], [1.74, 20.0, 18.67], [2.06, 2.17, 18.74], [0.05, 18.71, 29.27], [0.05, 16.16, 29.22], [1.83, 14.91, 28.29], [1.83, 17.4, 28.29], [0.05, 16.15, 26.95], [0.05, 18.7, 27.0], [1.83, 17.44, 25.84], [1.83, 14.87, 25.84], [0.05, 18.7, 24.63], [0.05, 16.15, 24.63], [1.81, 14.9, 23.47], [1.83, 17.44, 23.43], [0.04, 16.18, 22.23], [0.05, 18.66, 22.23], [1.89, 17.38, 21.03], [1.81, 14.84, 21.12], [0.06, 18.56, 19.82], [7.08, 16.13, 19.87], [1.74, 15.06, 18.81], [2.02, 17.49, 18.67], [0.05, 13.61, 29.27], [0.05, 11.06, 29.22], [1.83, 9.82, 28.29], [1.83, 12.3, 28.29], [0.05, 11.06, 26.95], [0.05, 13.6, 27.0], [1.83, 12.34, 25.84], [1.83, 9.77, 25.84], [0.05, 13.6, 24.63], [0.05, 11.05, 24.63], [1.82, 9.79, 23.46], [1.83, 12.35, 23.42], [0.05, 11.08, 22.24], [0.04, 13.59, 22.25], [1.85, 12.3, 21.01], [1.8, 9.76, 21.07], [0.04, 13.57, 19.92], [0.09, 11.1, 19.83], [1.8, 9.78, 18.69], [1.8, 12.29, 18.57], [0.05, 8.51, 29.27], [0.05, 5.96, 29.22], [1.83, 4.72, 28.29], [1.83, 7.21, 28.29], [0.05, 5.96, 26.95], [0.05, 8.51, 27.0], [1.83, 7.24, 25.84], [1.83, 4.67, 25.84], [0.05, 8.51, 24.63], [0.05, 5.96, 24.63], [1.81, 4.68, 23.44], [1.87, 7.23, 23.46], [0.04, 6.05, 22.29], [0.03, 8.53, 22.24], [1.87, 7.23, 21.11], [1.67, 4.69, 21.06], [0.05, 8.49, 19.88], [0.03, 6.13, 19.89], [1.62, 4.64, 18.69], [1.88, 7.09, 18.8]], "largest_force_eV_per_A": 0.027}, "run_times": ["structure search with the learned potential PET-MAD and D3 (226 atoms): 1,101 s on 16 vCPUs (AMD EPYC).", "r²SCAN+rVV10 relaxation of a slab in our DFT code, 7 runs (66 to 226 atoms): 201 to 1,835 s each on 16 vCPUs (AMD EPYC, Intel Xeon).", "r²SCAN+rVV10 single point of a slab in our DFT code, 3 runs (226 atoms): 425 to 509 s each on 60 vCPUs (AMD EPYC, Intel Xeon).", "r²SCAN+rVV10 single point of a slab in our DFT code, 4 runs (66 to 160 atoms): 135 to 451 s each on 16 vCPUs (Intel Xeon)."]}